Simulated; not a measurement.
{"step": "CH3CNH* → CH2CNH* + H*", "face": "Rh(111)", "about": "Part of a network of reactions for the thermal atomic layer deposition of Rh on itself. The slab was cut from the crystal at rev-vdW-DF2's lattice (a = 3.811 Å), and is 6.6 Å thick, with its lowest 50% of atoms held. In rev-vdW-DF2's tests of this slab with Cl, CO and an adatom, a finer k-mesh than the energies' moved an energy of adsorption by up to 0.01 eV (0.6%), a wider cell (where the site was the same) by 0.04 eV (2.1%), and more held layers by 0.06 eV (3.0%), where the percentages are of those energies' mean size. The clean slab has no moment in rev-vdW-DF2, but r²SCAN+rVV10 has a magnetic state that is 3 meV an atom lower, which isn't used.", "method": "Plane-wave PAW DFT in our DFT code. rev-vdW-DF2 made the structures and vibrations, from starts that learned potentials proposed, and r²SCAN+rVV10, optB88-vdW and RPBE are single points on those structures. optB88-vdW is close kin to rev-vdW-DF2, so their agreement shows little, and RPBE has no dispersion, so it binds large fragments too weakly. A star marks what is adsorbed. Each fragment is alone in its cell on a clean face, where a film that grows is crowded and rough. Energies are electronic, with no zero-point energy unless they say so. The slab is Rh64, with its lowest 32 atoms held, in a cell of 1.01 nm² by 22.5 Å, with a dipole correction. Its k-mesh is 2×2 shifted for structures and 3×3 shifted for energies, which are extrapolated from a Gaussian smearing of 0.2 eV. Each energy had a search for lower electronic states. rev-vdW-DF2's also tested for a magnet, and the other methods have spin only where it found one. Wavenumbers are with the slab held still, so by the reduced mass the stretch of a bond to one of its atoms is too low, by up to about half where that atom is much the lighter. Reactants and products are each at their lowest found, and apart, from runs that aren't among those timed here. Atoms count as bonded within 1.22 times the sum of their covalent radii plus 0.1 Å, and hollows of different stacking aren't told apart.", "search": "The learned potential PET-MAD began 18 scans and 40 guesses with the bonds half made, and refined the lowest, which it also tried at 24 other places. Another learned potential climbed from 32 copies of the lowest tops. DFT tried 2 of the lowest paths, and a lower one may exist. Moves between sites and conformers are taken to be faster than the step. One calculator jumped between all these structures, which is the likely cause of any warning on its trajectory's energy.", "known_errors": ["Against 15 barriers of small molecules on Ru, Rh, Ir and NiAl, derived from measurements (three are those of functionals that match molecular beams, one of them RPBE), the mean absolute error was 0.41 eV (46% of the mean size) in rev-vdW-DF2, 0.50 (55%) in r²SCAN+rVV10, 0.35 (39%) in optB88-vdW and 0.16 (18%) in RPBE. On average rev-vdW-DF2 put the 7 from the gas 0.56 eV (77%) too low, the 5 splittings on the surface 0.29 eV (31%) too low and the 3 recombinations 0.28 eV (22%) too high. In rev-vdW-DF2, 29 differences between them of over 0.2 eV (0.87 on average) were 58% off, and 86% had the right sign. So rev-vdW-DF2 missed our pass mark (0.2 eV and 25%, with differences under 50% off and 85% right in sign). RPBE met it. Trends between faces are barely tested. No measured case had a halogen, a precursor or a large ligand, or was on Mo or a silicide.", "A random 162 steps were searched again on PET-MAD alone, about three times as hard and from another seed. In rev-vdW-DF2 its top was over 0.1 eV lower (about 14% of a typical barrier) in 24, and that much higher in 11. Only 10 of the lower ones were converged saddles that lead to the products, and those were at most 0.5 eV lower.", "As a test of the program alone, VASP made r²SCAN+rVV10 single points on the same structures for 1099 steps of smaller fragments without spin. Its barriers differed from our DFT code's by a mean 0.004 eV (0.6% of their mean size), and by at most 0.03."], "outcome": "The top is a saddle that was converged on DFT's forces, with a negative curvature along its mode. DFT relaxations from its two sides gave the structures before and after it. Those could stop at 0.05 eV/Å, so either may be a shelf and no true minimum.", "top_above_the_reactants_eV": {"rev-vdW-DF2": 0.81, "r²SCAN+rVV10": 0.78, "optB88-vdW": 0.89, "RPBE": 0.98, "range": "0.20 eV, 23% of their mean size (0.11 eV without RPBE)"}, "reaction_energy_eV": {"rev-vdW-DF2": 0.15, "r²SCAN+rVV10": 0.08, "optB88-vdW": 0.22, "RPBE": 0.35, "range": "0.27 eV, 135% of their mean size (0.14 eV without RPBE)", "signs": "agree"}, "rates": {"about": "By transition-state theory, at kT/h over the highest in free energy of the top and the two sides, with no tunnelling, diffusion or count of equivalent paths. Where two fragments meet, a constant is per site, and is to be multiplied by both coverages. The adsorbate's atoms vibrate harmonically on a rigid slab, with imaginary modes and those under 50 cm⁻¹ raised to that, which understates the entropy of what is loosely bound.", "°C": [200, 300, 400], "forward": {"rev-vdW-DF2_zero_point_change_to_the_top_eV": -0.14, "rev-vdW-DF2_prefactor_over_the_top_at_300_°C_per_s": "2.6e+12", "log10_rate_constant_per_s": {"rev-vdW-DF2": [5.3, 6.6, 7.5], "r²SCAN+rVV10": [5.6, 6.8, 7.7], "optB88-vdW": [4.4, 5.8, 6.9], "RPBE": [3.4, 5.0, 6.2], "range": [2.2, 1.8, 1.5], "range_without_RPBE": [1.2, 1.0, 0.8]}}, "backward": {"rev-vdW-DF2_zero_point_change_to_the_top_eV": 0.0, "rev-vdW-DF2_prefactor_over_the_top_at_300_°C_per_s": "1.4e+13", "log10_rate_constant_per_s": {"rev-vdW-DF2": [6.1, 7.3, 8.3], "r²SCAN+rVV10": [5.6, 6.9, 7.9], "optB88-vdW": [5.9, 7.2, 8.2], "RPBE": [6.3, 7.6, 8.4], "range": [0.7, 0.7, 0.5], "range_without_RPBE": [0.5, 0.4, 0.4]}}}, "in_rev-vdW-DF2": {"apart": {"CH3CNH*": "C to 2 Rh; N to 2 Rh", "CH2CNH*": "C to 1 Rh; C to 2 Rh; N to 2 Rh", "H*": "H to 3 Rh"}, "along_the_path": {"before": {"eV_against_the_top_on_the_structures_mesh": -0.78, "parting_C1–H4_Å": 1.1, "bonded": "C to 2 Rh; N to 2 Rh"}, "top": {"eV_against_the_top_on_the_structures_mesh": 0.0, "parting_C1–H4_Å": 1.54, "bonded": "C to 1 Rh; H to 1 Rh; C to 3 Rh; N to 2 Rh"}, "after": {"eV_against_the_top_on_the_structures_mesh": -0.68, "parting_C1–H4_Å": 2.73, "bonded": "C to 1 Rh; H to 3 Rh; C to 2 Rh; N to 2 Rh"}}, "at_the_top": {"bonds_to_the_slab_Å": {"C1–Rh(s)": [2.25], "H4–Rh(s)": [1.61], "C5–Rh(s)": [1.97, 2.19, 2.53], "N6–Rh(s)": [2.11, 2.14]}, "own_bonds_Å": {"C1–H2": 1.1, "C1–H3": 1.1, "C1–C5": 1.47, "C5–N6": 1.36, "N6–H7": 1.03}, "bader_charge_e": -0.29, "bader_charges_e": {"C1": -0.08, "H2": 0.04, "H3": 0.07, "H4": 0.03, "C5": 0.29, "N6": -1.03, "H7": 0.39}, "work_function_eV": {"clean": 5.43, "with_it": 4.55}, "d_band_centre_of_the_bonded_atoms_when_clean_eV": -1.77, "largest_move_of_a_slab_atom_Å": 0.21, "wavenumbers_cm-1": "845i 172 216 229 279 352 397 476 571 672 806 965 1057 1083 1168 1278 1385 1936 2942 3039 3331", "structure_Å": "C1 0.00 0.00 2.27; H2 -0.46 0.72 2.96; H3 0.20 -0.96 2.75; H4 -1.40 -0.30 1.71; C5 1.15 0.54 1.52; N6 1.82 1.71 1.70; H7 1.66 2.29 2.54; Rh(s) -0.81 -0.39 0.21; Rh(s) 1.94 -0.45 0.02; Rh(s) 0.50 2.03 0.04; Rh(s) 3.22 1.97 0.14"}}, "run_times": ["a search for a fragment's poses with the learned potential PET-MAD (71 atoms): 280 s on 16 vCPUs (AMD EPYC).", "a search for a step's saddles with the learned potential PET-MAD (71 atoms): 381 s on 16 vCPUs (AMD EPYC).", "rev-vdW-DF2 search for a saddle and its ends in our DFT code, with the learned potential PET-MAD choosing the steps (71 atoms): 635 s on 16 vCPUs (AMD EPYC).", "rev-vdW-DF2 relaxation of a slab in our DFT code (64 atoms): 27 s on 16 vCPUs (AMD EPYC).", "rev-vdW-DF2 single point on a slab in our DFT code, with a search for lower electronic states, 3 runs (64 to 71 atoms): 21 to 351 s each on 16 vCPUs (AMD EPYC).", "r²SCAN+rVV10 single point on a slab in our DFT code, with a search for lower electronic states, 2 runs (64 to 71 atoms): 103 to 183 s each on 16 vCPUs (AMD EPYC).", "optB88-vdW single point on a slab in our DFT code, with a search for lower electronic states, 2 runs (64 to 71 atoms): 43 to 73 s each on 16 vCPUs (AMD EPYC).", "RPBE single point on a slab in our DFT code, with a search for lower electronic states, 2 runs (64 to 71 atoms): 26 to 66 s each on 16 vCPUs (AMD EPYC).", "searches for saddles and their ends with a learned potential, and not DFT (71 atoms): 11 s on one shared H100.", "rev-vdW-DF2 force constants of an adsorbate by finite differences in our DFT code, 2 runs (71 atoms): 288 to 420 s each on 16 vCPUs (AMD EPYC)."]}